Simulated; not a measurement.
{"formula": "Ca2SnO2S2", "space_group": "C2/m", "property": "band gap under pressure", "method": {"name": "r²SCAN, from cells of slightly less and more volume with the shape and atoms relaxed, at 0 K", "program": "dft", "known_error": "In our tests of r²SCAN on nine mostly stiff crystals without moments, the gap's dE/d ln V was on average 1.0 eV from the measured one and its dE/dP 7 meV per GPa, though a soft crystal's error per GPa can be many times that."}, "notes": ["The slopes leave out spin–orbit coupling, which can change them.", "The remaining notes are on the crystal's structure and ground state.", "The gap in r²SCAN is typically 20 to 30% too narrow, by our tests."], "caution": "Some of these results are doubtful; see the notes after them.", "values": {"gap_slope_with_pressure_meV_per_GPa": null, "gap_slope_with_log_volume_eV": null, "least_direct_gap_slope_with_log_volume_eV": null, "hydrostatic_bulk_modulus_GPa": 64.6}, "structure": {"cell": {"a": 11.977, "b": 3.708, "c": 6.76, "beta": 122.36}, "sites": [["Ca", "4i", 0.1956, 0, 0.7405], ["Sn", "2a", 0, 0, 0], ["O", "4i", 0.1849, 0, 0.0724], ["S", "4i", 0.436, 0, 0.6849]], "relaxed_in": "r²SCAN", "starting_structure": "a calculated one from the Alexandria database"}, "ground_state": {"method": "r²SCAN", "program": "dft", "energy_above_hull_meV_per_atom": 64, "band_gap_eV": 2.76, "band_gap_with_spin_orbit_eV": 2.76, "magnetic_order": "none"}, "notes_on_the_results": {"notes": ["With 2% less and more volume (steps of 0.02 in ln V), and the shape and atoms relaxed, the pressure changes by +1.38 and −1.20 GPa, which is a bulk modulus of 64.6 GPa. Each 1% of volume changes a by 0.49%, b by 0.33% and c by 0.19%, and the angles too.", "The r²SCAN gap changes by +21 meV when squeezed and by −6 meV when stretched. Those make no single slope. The squeezed side alone gives a dE/d ln V of −1.03 eV and the stretched side −0.28, and neither counts as a result.", "The least direct gap changes by +20 meV when squeezed and by −4 meV when stretched. Those make no single slope. The squeezed side alone gives a dE/d ln V of −0.99 eV and the stretched side −0.22, and neither counts as a result."]}, "run_times": {"this_property": ["r²SCAN relaxation in a fixed cell, 9 runs (7 atoms, 300 k-points): from 6 s (1 step) to 29 s (6 steps) on 16 vCPUs, summing to 1.8 min.", "r²SCAN single point with band energies, 3 runs (7 atoms, 72 k-points): from 7 s (bands at 66 k-points) to 8 s (bands at 77 k-points) on 4 vCPUs (AMD EPYC), summing to 23 s.", "Together these used 30 vCPU-minutes."]}}